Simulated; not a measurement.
{"formula": "ZrGe2", "space_group": "Cmcm", "property": "dilute substitutional solute", "of": {"solute": "P"}, "method": {"name": "r²SCAN supercell, relaxed in a fixed cell and corrected for its strain", "program": "dft", "known_error": "In pure non-magnetic metals, plain r²SCAN missed 22 measured heats of solution by 0.13 eV on average and up to 0.5, 32 changes of volume by 0.6 Å³ and up to 3.8, with transition metals' the worst, and 18 bindings with a vacancy by 0.07 eV and up to 0.2, and all three heats at saturation were 0.3 to 0.7 eV too high; no compound was checked."}, "notes": ["One atom of P took the place of one of Ge or Zr in a supercell of 54 atoms that repeats every 9.5 Å, and the atoms were relaxed in the fixed cell. Each of three unlike sites was calculated.", "An element's sites are numbered in the order in which the structure lists them."], "structure": {"cell": {"a": 3.815, "b": 15.235, "c": 3.77}, "sites": [["Zr", "4c", 0, 0.1062, 0.25], ["Ge", "4c", 0, 0.4425, 0.25], ["Ge", "4c", 0, 0.7496, 0.25]], "relaxed_in": "r²SCAN", "starting_structure": "a measured one from the Crystallography Open Database"}, "values": {"replaces": "Ge", "site": ["Ge", "4c", 0, 0.4425, 0.25], "heat_of_solution_from_its_element_eV": -0.24, "chemical_potential_of_the_replaced_atom_for_that_heat_from_its_element_eV": -0.13, "heat_of_solution_at_saturation_eV": 1.13, "change_of_volume_Å3_per_solute_atom": -2.6}, "ground_state": {"method": "r²SCAN", "program": "dft", "energy_above_hull_meV_per_atom": 0, "magnetic_order": "none"}, "notes_on_the_results": {"notes": ["Its heat of solution on Ge1 is −0.24 eV, counted from black P (space group Cmce; measured enthalpies usually start from red P or else from white P, which lies higher), so dissolving it gives off heat. That is for the growth of the host that favours the solute most, with a chemical potential, counted from the element at 0 K, of −0.13 eV for Ge, in equilibrium with solid ZrGe from the Materials Project. The heat would be −0.23 eV on Ge2 and 2.30 eV on Zr, in the growth that favours each. So those differences needn't be site preferences. The P prefers the site of Ge1 to that of Zr by 2.79 eV where the host is grown poorest in Ge, and the site of Ge1 to that of Zr by 2.40 eV where it is poorest in Zr. At saturation the heat on Ge1 is 1.13 eV, with chemical potentials, counted from the elements at 0 K, of −1.24 eV for P and 0.00 eV for Ge, in equilibrium with elemental Ge and solid ZrP from the Materials Project. The higher the heat at saturation, the less dissolves.", "With the P on Ge1, relaxing moves the nearest atoms: 2 Ge by 0.04 Å outwards; 4 Zr by 0.07 Å inwards. The P ends 0.08 Å off the site, and as nearest neighbours has 2 Ge at 2.56 Å and 6 Zr at 2.74 to 3.05 Å. By the cell's stress and the host's bulk modulus, each atom of P would shrink the crystal by 2.6 Å³, or 14% of a mean atom's volume. This state has no moments, and no run started with one on the solute.", "On Ge2 the P would change the volume by −1.5 Å³, and has 4 Ge at 2.68 Å and 4 Zr at 2.85 Å. On Zr it would change the volume by +5.4 Å³, ends 0.85 Å off the site, and has 4 Ge at 2.44 Å.", "No site between the atoms was calculated. Each cell was relaxed again after the P had been pushed 0.3 Å off its place, so that no symmetry could hold it. That gained no more than 0.02 eV. A lower form may still have been missed. Zero-point motion and the entropy of vibrations are left out."]}, "run_times": {"this_property": ["Choice of a supercell: 3 s on 16 vCPUs (Intel Xeon).", "r²SCAN single point (6 atoms, 1,296 k-points): 17 s on 4 vCPUs (Intel Xeon 6975P-C).", "r²SCAN single point, 2 runs (6 atoms, 1,296 k-points): 18 to 20 s each on 4 vCPUs (AMD EPYC).", "r²SCAN single point, 6 runs (54 atoms): from 39 s (16 k-points, spin-polarised) to 1.9 min (144 k-points) on 16 vCPUs (AMD EPYC), summing to 6.9 min.", "r²SCAN relaxation in a fixed cell, 9 runs (54 atoms, 16 k-points): from 25 s (4 steps) to 1.7 min (9 steps) on 16 vCPUs (AMD EPYC), summing to 6.7 min.", "Together these used 3.7 vCPU-hours.", "Its runs, timed or not, include those on the perfect crystal, but not any shared ones behind its elements' energies and its competing phases."]}}